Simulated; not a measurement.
{"formula": "Rb5O2Br", "space_group": "Cmcm", "property": "band gap", "method": {"name": "HSE06, without phonons or spin–orbit coupling, but for the values that name the coupling", "program": "dft", "known_error": "In our tests on 150 semiconductors to which it gave 1 to 4 eV, HSE06 missed the measured gap by 0.3 eV on average, and was up to about 1 eV too narrow in ionic ones."}, "notes": ["Coordinates of k are in the reciprocal axes of the conventional cell."], "caution": "The crystal's structure or ground state is in some doubt; see the notes after the results.", "structure": {"cell": {"a": 5.682, "b": 12.537, "c": 13.965}, "sites": [["Rb", "4c", 0, 0.1979, 0.25], ["Rb", "8f", 0, 0.0526, 0.615], ["Rb", "8f", 0, 0.3392, 0.5273], ["O", "8f", 0, 0.1456, 0.0582], ["Br", "4c", 0, 0.4815, 0.25]], "relaxed_in": "r²SCAN+rVV10", "starting_structure": "a calculated one from the Alexandria database"}, "values": {"band_gap_eV": 1.67, "gap_type": "direct", "valence_top_at": "Γ", "conduction_bottom_at": "Γ", "least_direct_gap_eV": 1.67, "band_gap_with_spin_orbit_eV": 1.67}, "ground_state": {"method": "r²SCAN+rVV10", "program": "dft", "energy_above_hull_meV_per_atom": 55, "band_gap_eV": 0.81, "magnetic_order": "none"}, "notes_on_the_results": {"notes": ["The valence bands are as high at the zone-boundary point k = (0, 1, 0), to within 0.01 eV.", "Spin–orbit coupling doesn't change the gap in r²SCAN on this structure, and so is taken not to change HSE06's.", "The remaining notes are on the crystal's structure and ground state.", "The crystal's relaxation moved far from the starting structure."]}, "run_times": {"this_property": ["HSE06 single point with band energies (16 atoms, 30 k-points, bands at 4 k-points): 25 s on 32 vCPUs (Intel Xeon).", "r²SCAN single point, 2 runs (16 atoms): 15 s (24 k-points) and 33 s (80 k-points) on 4 vCPUs (Intel Xeon).", "r²SCAN single point with band energies (16 atoms, 48 k-points, bands at 59 k-points): 24 s on 16 vCPUs (Intel Xeon).", "r²SCAN single point with band energies (16 atoms, 48 k-points, bands at 9 k-points): 43 s on 4 vCPUs (Intel Xeon).", "r²SCAN+SOC single point with band energies (16 atoms, 30 k-points, with a search for the band edges over many further k-points): 20 s on 16 vCPUs (AMD EPYC).", "Together these used 31 vCPU-minutes.", "Of these, the runs added for a study of the band edges with spin–orbit coupling (methods run: r²SCAN, r²SCAN+SOC) used 18 vCPU-minutes.", "A calculation may also rest on runs that weren't added for it."]}}